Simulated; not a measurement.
{"formula": "NiAsF", "space_group": "P2_1", "property": "dielectric response", "method": {"name": "r²SCAN finite displacements for the vibrations and the Born charges, by forces and Berry phases, and PBEsol+U (U = 6.2 eV on Ni) perturbation theory for the electronic permittivity, at 0 K, in its magnetic order", "program": "our DFT code", "known_error": "In our tests on magnetic insulators, nearly all with a U, PBEsol's electronic permittivity on its own structures was typically 17% above the measured one (17 crystals, whose mean errors ran from 5 to 40%), and in CrN, where it stood in as it does here, both permittivities were about 35% above those of one measured film."}, "notes": ["The indices and the reflectance, at normal incidence, hold well below the gap and above the vibrations, and the polarisability is by Clausius and Mossotti's relation. A single permittivity is a mean over directions, and the single index and the reflectance follow from the mean electronic permittivity. The principal indices are listed lowest first, and the birefringence is their spread.", "Tensors have x along a and y in the plane of a and b, and a Born tensor is that of the atom at its site's listed position, with a row for each direction of the field.", "The listed frequencies are harmonic, at Γ and transverse, with each degenerate set given once. Stability away from Γ wasn't calculated.", "The static permittivity is for a cell that keeps its shape, so it leaves out any part from a piezoelectric strain.", "The remaining notes are on the crystal's structure and ground state.", "r²SCAN can choose the wrong magnetic order, or give one to a crystal that really has none."], "caution": "Some of these results are doubtful; see the notes after them.", "values": {"static_permittivity": 34.7, "electronic_permittivity": 28.4, "ionic_permittivity": 6.31, "refractive_index": 5.32, "principal_refractive_indices": [2.71, 5.794, 6.644], "birefringence": 3.933, "reflectance_below_the_gap": 0.468, "electronic_polarisability_Å3_per_formula_unit": 9.26, "static_permittivity_tensor": [[39.2, 0, -2.1], [0, 53.8, 0], [-2.1, 0, 11.0]], "electronic_permittivity_tensor": [[33.4, 0, -1.88], [0, 44.1, 0], [-1.88, 0, 7.48]], "born_charges_e": [{"site": "Ni", "mean": 1.35, "tensor": [[1.26, 0.07, -0.29], [0.7, 0.55, 0.04], [-0.06, 0.29, 2.25]]}, {"site": "As", "mean": 0.33, "tensor": [[0.44, 0.76, 0.31], [1.2, 0.6, -1.1], [0, -0.18, -0.05]]}, {"site": "F", "mean": -1.68, "tensor": [[-1.7, 0, -0.02], [-0.04, -1.14, -1.21], [0.06, -0.94, -2.2]]}], "infrared_active_frequencies_cm-1": [61, 131, 146, 156, 156, 170, 186, 213, 227, 237, 250, 255, 267, 379, 426], "permittivity_that_each_adds": [2.42, 0.03, 0.98, 0.18, 0.02, 0.13, 0.13, 0.04, 0.4, 0.64, 0.02, 0.24, 0.01, 0.38, 0.68], "other_optical_frequencies_cm-1": [], "highest_polar_longitudinal_frequency_cm-1": 484}, "structure": {"cell": {"a": 3.45, "b": 4.258, "c": 5.874, "beta": 93.43}, "sites": [["Ni", "2a", 0.2276, 0, 0.2961], ["As", "2a", 0.298, 0.6989, 0.9624], ["F", "2a", 0.2489, 0.3189, 0.5391]], "relaxed_in": "r²SCAN", "starting_structure": "a calculated one from the Open Quantum Materials Database"}, "ground_state": {"method": "r²SCAN", "program": "our DFT code", "energy_above_hull_meV_per_atom": 349, "magnetic_order": "antiferromagnetic"}, "repeats": [{"of": "the dielectric response", "report": ["The electronic permittivity wasn't repeated. The repeat of the ions' part gave nothing. In r²SCAN the least direct gap is only 0.48 eV, and under 1 eV VASP's response needs more k-points than we give it time for.", "The Born charges weren't repeated either, so only the lowest and highest transverse frequencies count as repeated.", "VASP calculated the vibrations at Γ from displacements in r²SCAN, for the crystal as our DFT code relaxed it, in its magnetic order.", "Optical vibrations at Γ in cm⁻¹, each with the element that has the largest share of its kinetic energy: 64 (56% As), 132 (83% Ni), 147 (47% As), 156 (50% F), 159 (77% As), 172 (51% As), 186 (89% Ni), 214 (77% As), 228 (61% F), 237 (63% F), 252 (59% Ni), 256 (46% As), 269 (67% F), 384 (85% F), 430 (87% F). In a polar crystal these are the transverse frequencies."]}], "notes_on_the_results": {"notes": ["Perturbation theory here doesn't take r²SCAN with spin, so the electronic permittivity is PBEsol+U's, on the same structure. HSE06 gave no electronic permittivity. The response to a field didn't converge with the k-points of our usual mesh, and no finer one was run. So PBEsol stood in for HSE06, with a U of 6.2 eV on Ni. In our tests PBEsol+U's value was 8 to 34% above HSE06's in seven magnets, and 81% in one with a narrow gap, so it doesn't compare well with another crystal's in HSE06.", "Of the 6.31 that the ions add to the mean permittivity, 2.42 comes from the vibration at 61 cm⁻¹ (kinetic energy 57% As and 35% F), 0.98 from that at 146 cm⁻¹ (48% As, 39% F and 13% Ni) and 0.68 from that at 426 cm⁻¹ (87% F and 13% Ni). The polar vibrations' mean frequency, weighted by what each adds and taken over inverse squares, is 92 cm⁻¹.", "The lowest optical vibration's kinetic energy is 57% As and 35% F, and the highest one's 87% F and 13% Ni.", "With so narrow a gap the electronic permittivity can be far off.", "For comparison, the crystal was relaxed again and calculated wholly in PBEsol, with a U of 6.2 eV on Ni. Its volume there is 2.8% larger. Its gap on the k-mesh is then 0.32 eV. That gives a mean electronic permittivity of 33.80 and a static one of 40.5, with the lowest vibration at 49 cm⁻¹. That relaxation, and any run in PBEsol with phonons or Berry phases, count in this record's times, but not in its values.", "The remaining notes are on the crystal's structure and ground state.", "The crystal's relaxation began in space group Pmn2_1 with 6 atoms in the primitive cell, and didn't keep that symmetry.", "Against the structure on which the magnetic orders were first compared, the lowest one's relaxation strains the crystal by up to 5.2% and shifts atoms by up to 0.16 Å.", "Without a U, the gap in r²SCAN of a compound with moments on an open d shell can be several times too narrow."]}, "run_times": {"this_property": ["Our DFT code, r²SCAN finite-difference Γ-point phonons with their ground state (12 atoms, 252 k-points, spin-polarised): 7.6 min on 16 vCPUs (Intel Xeon).", "Our DFT code, r²SCAN single point with Berry-phase polarisation, 19 runs (12 atoms, 324 k-points, spin-polarised): 25 s to 1.9 min each on 16 vCPUs, summing to 22 min.", "Our DFT code, HSE06 single point (12 atoms, 48 k-points, spin-polarised): 38 s on 16 vCPUs (Intel Xeon).", "Our DFT code, HSE06 DFPT permittivity and Born charges with their ground state (12 atoms, 48 k-points, spin-polarised): 41 min on 32 vCPUs (Intel Xeon).", "Our DFT code, PBEsol+U single point, 7 runs (12 atoms, spin-polarised): from 5 s (36 k-points, light settings) to 28 s (224 k-points) on 4 vCPUs, summing to 83 s.", "Our DFT code, PBEsol+U single point, 2 runs (12 atoms, spin-polarised): 15 s (256 k-points) and 16 s (252 k-points) on 16 vCPUs (Intel Xeon).", "Our DFT code, PBEsol+U search for the lowest filling of the orbitals, 3 runs (12 atoms, spin-polarised, light settings): from 5 s to 19 s (both of those: 20 k-points) on 4 vCPUs (AMD EPYC), summing to 31 s.", "Our DFT code, PBEsol+U single point with band energies, 9 runs (12 atoms, spin-polarised): from 12 s (224 k-points, bands at 11 k-points) to 53 s (252 k-points, bands at 23 k-points) on 16 vCPUs, summing to 3.7 min.", "Our DFT code, PBEsol+U DFPT permittivity and Born charges with their ground state (12 atoms, 252 k-points, 800-point k-mesh for the density and further k-points of its own for the field's response, spin-polarised): 6.2 min on 32 vCPUs (Intel Xeon).", "Our DFT code, PBEsol+U relaxation (12 atoms, 120 k-points, spin-polarised, 9 steps): 28 s on 16 vCPUs (Intel Xeon).", "Our DFT code, PBEsol+U DFPT Γ-point phonons, permittivity and Born charges with their ground state (12 atoms, 224 k-points, 540-point k-mesh for the density and further k-points of its own for the field's response, spin-polarised): 7.6 min on 32 vCPUs (Intel Xeon).", "Together these used 39 vCPU-hours."]}}